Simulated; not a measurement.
{"film": "amorphous In–Ga–Zn oxide (In:Ga:Zn = 3:1:2)", "defect": "one added H", "method": "Plane-wave PAW DFT in VASP 6.6.1, with the potentials In_d, Ga_d_GW, Zn, O and H, at 450 eV, in a periodic amorphous cell of about 72 metal atoms, made self-consistent at the one k-point (¼, ¼, ¼). Each run begins with a rough one in PBEsol, which in a charged cell gives a BRMIX warning, as it starts from neutral atoms. Every run is a single point at a structure that r²SCAN relaxed in our DFT code, in a cell that a learned potential had quenched. A defect's structure is a minimum from a search about one site. It needn't be the lowest there, nor its charge the stable one. The cell has one defect for about 100 O, and a uniform background cancels any charge. Its O are matched to the perfect film's by the least movement, which also names any vacant site, and a distance from the defect is from the nearest of that site and its H. r²SCAN and LAK are meta-GGAs, and HSE06 is a screened hybrid. A shift is a core electron's binding energy, as XPS sees it, less its element's mean in the perfect cell. An initial-state shift has no hole, and is that of the depth of r²SCAN's 1s level, for the metals too. A shift with the hole comes from the cost in total energy of taking an electron from one atom's O 1s, In 3d, Ga 2p or Zn 2p shell and out of the cell, while the valence electrons relax, without spin, and the atoms and the other core electrons are held. That cost less the 1s level's depth is set against its mean over eight O, or two atoms of that metal, drawn at random from the perfect cell, and the difference is added to the initial-state shift. A defect's cell is aligned with the perfect one on the levels of the half of the atoms that lie furthest from the defect. The atoms described are any hydroxyl's O, the nearest metal to any H on metal and, where electrons are trapped, the nearby metal or pair of metals whose spheres gain most s electrons in r²SCAN. Beside an H, those must also match the metals that hold the electrons in our DFT code. If that leaves no O or no metal, the most changed one is added, which is that within 4 Å whose 1s level the defect moves most, up or down. In, Ga and Zn count as bonded to O within 2.65, 2.35 and 2.5 Å, and to H within 2.45, 2.2 and 2.25, and H to O within 1.3.", "film's_making": "The film is modelled by 7 cubic, periodic and stoichiometric cells of 168 atoms, with no surface and no hydrogen of their own. A learned potential cooled each from a melt, at 10 K/ps from 1,900 to 700 K, at no pressure. 1 more of this film's cells was dropped for beginning to crystallise. r²SCAN relaxed the cells to zero pressure, though a cube keeps a shear stress of about 1 GPa, and aged them: it put a vacancy (neutral, and +2) or a proton at each O, or a hydride beside each metal atom, relaxed, undid that and relaxed again, and kept any form that was over 0.04 eV lower with no O–O or metal–metal bond. A wider search can still find lower ones. A sputtered or ALD film isn't made so, and its structure may differ.", "known_errors": "An initial-state shift can have the wrong sign beside a defect: in our first 450 or so defects, r²SCAN's hole added 0.4 to 1.0 eV at a hydroxyl, and took 0.3 to 1.0 eV from a metal with trapped electrons, 0.2 ± 0.1 from a hydride's metal and 0.1 ± 0.2 from an O beside a vacancy. Beside a charged defect that was alone, with no free carriers, the shifts would be roughly 0.2 eV higher for each positive charge and lower for each negative one, which can be 100% of them, and that isn't added. The few drawn atoms leave the zero of the shifts with a hole unsure by about 0.04 eV, or 8% of a shift of 0.5 eV. In five defects' cells, a cutoff of 600 eV or four k-points moved r²SCAN's shifts by at most 0.01 eV, or 2% of their mean size. Between gases, such shifts were within about 5% of those of PySCF with all electrons, though each metal had only two or three gases. No larger cell was tried, and no second code has repeated a film.", "lab_check": "Against hydroxyls' measured O 1s shifts in eight crystalline hydroxides and oxyhydroxides, r²SCAN's were 14% (0.16 eV) off on average, mostly too small, which passes our bar of 25%. LAK's and HSE06's were 12% off. In amorphous InGaZnO₄, ZnGa₂O₄ and ZnAl₂O₄, seven separations of O 1s from a metal's line, less the same in that metal's own oxide, were 92% (0.23 eV) off in r²SCAN, which misses that bar, though the sources themselves scatter by 0.1 to 0.3 eV. The shifts of metal–metal bonds in GaSe and InSe had the right sign and were 33% too small, but are too few for a test. No shift at a vacancy or a hydride was checked.", "series": "XPS shifts: added H atoms in amorphous In–Ga–Zn oxide (In:Ga:Zn = 3:1:2)", "cell": {"name": "cell 4, site 155", "atoms_with_no_defect": "In36 Ga12 Zn24 O96", "side_Å": 12.93, "film's_density_g/cm³": 6.19}, "charge": "−1", "hydrogen_is": "H on metal", "atoms_within_4_Å_of_the_defect_or_described_below,_by_their_numbers_in_this_cell,_xyz_in_Å": "H 168: 0.00 0.00 0.00; Zn 51: 0.90 -0.79 1.32; In 25: -1.01 1.38 0.58; O 164: 0.25 -2.20 -0.07; Ga 45: 0.92 -1.45 -1.60; O 132: 1.96 0.04 -1.47; O 124: 0.48 1.15 2.21; Zn 50: -1.72 -1.89 -0.19; O 155: -2.55 -0.43 0.76; O 96: 0.45 2.79 -0.15; O 123: -2.14 1.44 -1.29; O 156: -0.56 -1.25 -2.71; O 150: 2.83 -1.15 1.40; In 10: -1.29 0.76 -3.13; O 136: 0.70 -1.50 3.17; In 12: 1.64 2.86 1.55; In 15: 3.74 -0.06 -0.17; O 95: 0.52 1.84 -3.26; O 143: -1.99 3.04 1.23; O 82: 3.35 2.00 0.28; In 17: -0.24 0.20 3.96", "about_this_form": ["This form came from a search for H on metal, which usually isn't the lowest at this charge: in r²SCAN a hydroxyl beside a metal–metal bond is often lower."], "atoms": [{"line": "O 1s of atom 124", "is": "the most changed O within 4 Å", "neighbours_(and_how_many_O_each_metal_has)": "In at 2.12 Å (4 O), In at 2.17 Å (5 O), Zn at 2.18 Å (4 O), In at 2.22 Å (5 O)", "from_the_defect_Å": 2.54, "in_the_perfect_film": "Zn at 2.02 Å (4 O), In at 2.13 Å (5 O), In at 2.17 Å (4 O), In at 2.26 Å (5 O)", "moved_from_there_Å": 0.34, "initial-state_shift_in_r²SCAN_eV": -0.08, "of_which_the_change_from_the_perfect_film_eV": -0.69, "shift_with_the_hole_eV": {"r²SCAN": -0.27, "LAK": -0.27, "HSE06": -0.27}}, {"line": "Zn 2p of atom 51", "is": "the nearest metal to an H on metal", "neighbours": "O at 1.97, 1.99, 2.08 and 2.18 Å; H at 1.78 Å; nearest metal Zn at 2.82 Å", "from_the_defect_Å": 1.78, "in_the_perfect_film": "O at 1.93, 1.94, 1.97 and 2.02 Å; nearest metal Zn at 2.78 Å", "moved_from_there_Å": 0.19, "initial-state_shift_in_r²SCAN_eV": 0.41, "of_which_the_change_from_the_perfect_film_eV": 0.18, "shift_with_the_hole_eV": {"r²SCAN": 0.21, "LAK": 0.2, "HSE06": 0.2}}], "other_atoms_within_4_Å": {"columns": "the atom (and its neighbours), its distance from the defect in Å, its initial-state shift in r²SCAN, and the change in that from the perfect film, in eV", "rows": ["In 25 (5 O and 1 H, was 5 O) 1.81 -0.33 -0.20", "O 164 (InGaZn2) 2.22 0.48 -0.35", "Ga 45 (4 O) 2.34 0.48 0.13", "O 132 (InGa2) 2.45 0.29 0.01", "Zn 50 (4 O) 2.56 0.38 0.08", "O 155 (In3Zn) 2.70 0.37 -0.27", "O 96 (In3Zn, was In3) 2.83 -0.57 0.11", "O 123 (In3Ga) 2.89 0.46 -0.06", "O 156 (In2GaZn) 3.04 0.43 0.17", "O 150 (In2Zn2) 3.36 0.10 0.00", "In 10 (6 O) 3.47 0.27 0.08", "O 136 (InZn3) 3.57 0.15 -0.07", "In 12 (5 O) 3.64 0.14 0.11", "In 15 (6 O) 3.75 0.07 0.04", "O 95 (In3Ga) 3.78 0.02 0.03", "O 143 (In2Zn) 3.84 -0.82 0.11", "O 82 (In3Zn) 3.91 0.21 0.01", "In 17 (4 O) 3.97 0.23 -0.14"]}, "initial-state_shifts_in_r²SCAN_of_the_cell's_96_O": {"mean_change_from_the_perfect_film_of_the_12_within_4_Å_eV": -0.08, "greatest_eV": {"here": 1.09, "at_the_same_sites_in_the_perfect_film": 1.11}, "number_over_+0.8_eV": {"here": 2, "at_the_same_sites_in_the_perfect_film": 3}}, "rough_addition_to_the_shifts_beside_the_defect_if_it_were_alone,_with_no_background_or_free_carriers,_as_a_point_charge_in_the_film's_calculated_static_permittivity_eV": -0.19, "mean_seconds_for_one_hole_on_16_vCPUs,_with_the_last_two_starting_from_r²SCAN's_orbitals": {"the start in PBEsol": 236, "r²SCAN": 414, "LAK": 478, "HSE06": 2604}, "run_times": ["r²SCAN ground state, with core levels and field gradients, in VASP, 2 runs (168 to 169 atoms): 714 to 1,009 s each on 16 vCPUs (Intel Xeon).", "single points with a core hole in r²SCAN, then LAK, then HSE06, in VASP, 2 runs (169 atoms): 3,689 to 3,777 s each on 16 vCPUs (AMD EPYC, Intel Xeon).", "LAK ground state, with core levels and field gradients, in VASP (169 atoms): 1,018 s on 16 vCPUs (AMD EPYC).", "HSE06 ground state, with core levels and field gradients, in VASP (169 atoms): 3,320 s on 16 vCPUs (AMD EPYC)."]}